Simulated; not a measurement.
{"formula": "CaFe2O4", "space_group": "Fd-3m", "property": "electric field gradients and quadrupole couplings", "method": {"name": "r²SCAN+U (U = 2.5 eV on Fe)", "program": "dft", "known_error": "In our tests on 74 crystals, none a known magnet or with a U, 83 quadrupole couplings lay typically 10% from the measured ones, but small ones can be far off, and in four salts with nearly degenerate d orbitals Fe's Mössbauer splittings were mostly 1.6 to 3 times too large."}, "notes": ["The gradients are for atoms at rest. Vzz is the tensor's principal value of largest size. A coupling is the size of eQVzz/h, for the isotope's tabulated quadrupole moment Q (Stone, IAEA, INDC(NDS)-0833, 2021).", "The gradients are those of the magnetic state, whose order, uneven filling of the orbitals or slight distortion can give a site a gradient or an asymmetry that the structure's symmetry forbids. Where it makes a site's atoms differ, the largest is given. An NQR line leaves out the hyperfine field of that order, which would split it.", "The remaining notes are on the crystal's structure and ground state.", "In our tests on oxides, the gap in r²SCAN with a U missed measured ones by 0.5 eV on average, and was about as often too wide as too narrow.", "r²SCAN+U can choose the wrong magnetic order, or give one to a crystal that really has none."], "caution": "The crystal's structure or ground state is in some doubt; see the notes after the results.", "values": {"sites": {"Ca": {"Vzz_1e21_V_per_m2": 0.41, "asymmetry": 0.09, "isotope": "43Ca", "quadrupole_coupling_size_MHz": 0.407, "highest_NQR_line_MHz": 0.087}, "Fe": {"Vzz_1e21_V_per_m2": -4.66, "asymmetry": 0.11}, "O": {"Vzz_1e21_V_per_m2": -4.31, "asymmetry": 0.1, "Vzz_axis": "along ⟨111⟩ (towards a neighbouring Ca)", "isotope": "17O", "quadrupole_coupling_size_MHz": 2.67, "highest_NQR_line_MHz": 0.799}}}, "structure": {"origin_choice": 2, "cell": {"a": 8.807}, "sites": [["Ca", "8a", 0.125, 0.125, 0.125], ["Fe", "16d", 0.5, 0.5, 0.5], ["O", "32e", 0.268, 0.268, 0.268]], "relaxed_in": "r²SCAN+U (U = 2.5 eV on Fe)", "starting_structure": "a calculated one from the Alexandria database"}, "ground_state": {"method": "r²SCAN+U", "program": "dft", "energy_above_hull_meV_per_atom": 84, "magnetic_order": "antiferromagnetic"}, "notes_on_the_results": {"notes": ["Among the atoms of O, Vzz lies along 8 different directions.", "By Löwdin's projections, O's p orbital along the axis of Vzz holds 1.76 electrons, and the two across it 1.71 each on average. These counts move charge from anions to cations, so they compare only between sites with like neighbours, and to about 0.03 electron. In our tests an imbalance of under 0.2 electron followed the gradient poorly.", "The remaining notes are on the crystal's structure and ground state.", "The crystal lies 84 meV per atom above another structure of this formula, one from the Materials Project in space group Pnma.", "In its magnetic order, a distortion strains the crystal by up to 0.8% and shifts atoms by up to 0.01 Å, which is averaged out in the structure that is given."]}, "run_times": {"this_property": ["r²SCAN+U single point with electric field gradients (28 atoms, 108 k-points, spin-polarised): 22 s on 16 vCPUs (Intel Xeon).", "r²SCAN+U single point (28 atoms, 108 k-points, spin-polarised): 31 s on 16 vCPUs (Intel Xeon).", "Together these used 14 vCPU-minutes."]}}